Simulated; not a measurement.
{"formula": "CoTiRuO6", "space_group": "P-31c", "property": "orbital make-up of the electronic states", "method": {"name": "r²SCAN+U (U = 2.3 eV on Co and 1.4 eV on Ti), with Löwdin's projections of the states", "program": "our DFT code", "known_error": "In our tests on eleven compounds of Cr to Ni, VASP's U, which acts on other orbitals than our DFT code's, gave the d states 1 to 9 points more of the valence edge, in one made the lowest empty state another band's, and moved the d states' centre up by up to 0.4 eV and the anion's p down by up to 0.6 in the five where those were compared, while another choice of orbitals often changes a share by 10 to 60% of itself."}, "notes": ["Our DFT code projects the states on free atoms' orbitals, made orthogonal by Löwdin's method, and our own script averages over energy, so counts and shares are approximate.", "A shell's centre is the mean energy of the middle 80% of its filled states, over all its element's atoms, and its marks are the means around their 10% and 90% points. Its count includes its share of the bonds, so a formally empty shell has one too.", "What a shell has below the lowest energy that is counted, as in the 2s bands of N, O and F, is left out, so its count can be short.", "Energies are from the Fermi level, and states are counted down to −12 eV. A shell may have gaps between its marks, so its centre is a mean and needn't be a level. Weight in a distant band can pull a mark far out, and the centre too.", "The U lowers the filled states of the shell that it acts on and raises the empty ones, so these figures depend on its size.", "Densities of states are of both spins, and are converged to about 5%, except beside narrow peaks and in dips. Those at the Fermi level are averaged over about 0.1 eV, so beside a steep edge they take in its tail.", "The rest of the states lies in shells that aren't named, such as most elements' outer s, or in no orbital, as between the atoms. Most metals' empty p shells aren't projected on, so their neighbours' counts and shares take in part of that weight.", "The remaining notes are on the crystal's structure and ground state.", "r²SCAN+U can choose the wrong magnetic order, or give one to a crystal that really has none."], "caution": "The crystal's structure or ground state is in some doubt; see the notes after the results.", "values": {"filled_shells": {"Co 3d": {"electrons_per_atom": 7.1, "centre_eV": -3.06, "lower_mark_eV": -5.8, "upper_mark_eV": -0.7}, "Ti 3d": {"electrons_per_atom": 1.9, "centre_eV": -3.95, "lower_mark_eV": -6.2, "upper_mark_eV": -1.5}, "Ru 4d": {"electrons_per_atom": 5.5, "centre_eV": -4.69, "lower_mark_eV": -6.6, "upper_mark_eV": -0.7}, "O 2p": {"electrons_per_atom": 4.8, "centre_eV": -3.42, "lower_mark_eV": -6.2, "upper_mark_eV": -1.1}}, "states_at_the_fermi_level_per_eV_per_atom": 0.29, "mean_states_per_eV_per_atom_in_ranges_from_the_fermi_level": {"−1.5 to 0 eV": 0.58, "−0.3 to 0 eV": 0.37, "0 to 0.3 eV": 0.26, "0 to 1.5 eV": 0.29}, "shares_at_the_fermi_level_percent": {"O 2p": 54, "Ru 4d": 26, "Co 3d": 16, "Ti 3d": 2, "the rest": 2}, "states_at_the_fermi_level_per_eV_per_atom_of_its_element": {"Co 3d": 0.41, "Ti 3d": 0.046, "Ru 4d": 0.69, "O 2p": 0.23}}, "structure": {"cell": {"a": 4.99, "c": 8.684}, "sites": [["Co", "2b", 0, 0, 0], ["Ti", "2c", "1/3", "2/3", 0.25], ["Ru", "2d", "2/3", "1/3", 0.25], ["O", "12i", 0.0043, 0.3495, 0.6294]], "relaxed_in": "r²SCAN+U (U = 2.3 eV on Co and 1.4 eV on Ti)", "starting_structure": "a calculated one from the Alexandria database"}, "ground_state": {"method": "r²SCAN+U", "program": "our DFT code", "energy_above_hull_meV_per_atom": 95, "magnetic_order": "ferrimagnetic"}, "notes_on_the_results": {"notes": ["Within 1.5 eV of the Fermi level the density of states, per eV and atom and averaged over about 0.1 eV, is highest (1.06) at −0.90 eV. It stays above half of that from −1.18 to −0.48 eV. Within 1.5 eV of the Fermi level it is lowest (0.019) at +0.55 eV.", "The remaining notes are on the crystal's structure and ground state.", "The Co and Ru ions lie on a symmetry axis and, by a rough count from the net moment, may have their d level partly filled, and no run started from a Jahn–Teller distortion that alternates from ion to ion. So r²SCAN+U could have missed a gap that needs such a distortion, or an order of the orbitals or charges.", "The electrons with a U may settle in several states, and this is the lowest that a search found in this cell.", "The crystal comes out as a metal with its U, which suits insulators: a U favours moments, and an order of charges or orbitals that would open a gap can be missed.", "The ground state leaves out spin–orbit coupling, which is strong on Ru, and can change or remove the moments, and with them the order and any gap."]}, "run_times": {"this_property": ["Our DFT code, r²SCAN+U single point with density of states (18 atoms, 256 k-points, 1,800-point k-mesh for the density of states, spin-polarised): 91 s on 16 vCPUs (Intel Xeon)."]}}